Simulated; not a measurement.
{"formula": "Hg2SICl", "space_group": "C2/m", "property": "relaxed structure and formation energy", "method": {"name": "r²SCAN+rVV10", "program": "dft", "known_error": "On crystals of molecules or chains in our tests, it missed measured formation enthalpies by 0.07 eV per atom and volumes by 3% on average. Its competing phases and elements may have used any of our builds. Put on one zero, their energies agreed within 0.13 meV per atom in nine of ten, but about one magnetic run in fifty ended in another state."}, "notes": ["The values with spin–orbit coupling rest on a further run, with no atom moved. All the others leave it out.", "The hull is built from a list of measured and predicted phases of these elements, in the same method. Most of those were relaxed by a learned potential and then loosely by DFT, which in a few left the potential's cell as it was.", "A label such as Hg1 counts that element's sites, in the structure's order.", "Our list of phases has no other structure of this formula, so none was compared.", "The gap in r²SCAN+rVV10 is typically 20 to 30% too narrow, by our tests."], "values": {"formation_energy_eV_per_atom": -0.429, "energy_above_hull_meV_per_atom": 64, "cohesive_energy_eV_per_atom": 1.89, "band_gap_eV": 1.46, "gap_is_direct": false, "least_direct_gap_eV": 1.52, "density_g_per_cm3": 6.64, "volume_Å3_per_atom": 29.8, "magnetic_order": "none", "formation_energy_with_spin_orbit_eV_per_atom": -0.429, "band_gap_with_spin_orbit_eV": 1.39, "least_direct_gap_with_spin_orbit_eV": 1.4, "dimensions_of_bonding": 1, "is_polar": false, "nearest_neighbours_Å": {"Hg–S": 2.35, "Hg–Cl": 2.37, "Hg–I": 2.77}, "neighbours": {"Hg1": "2 S at 2.51 Å (117° apart) and 2 I at 2.77 and 3.39 Å [HgS₂I₂, with angles of 94, 95, 117 and 121°; 2 more I at 4.05 Å]", "Hg2": "1 S at 2.35 Å, 3 Cl (1 at 2.37 and 2 at 3.06 Å) and 2 I at 3.45 Å", "S": "3 Hg (1 at 2.35 and 2 at 2.51 Å)", "I": "4 Hg (1 at 2.77, 1 at 3.39 and 2 at 3.45 Å)", "Cl": "3 Hg (1 at 2.37 and 2 at 3.06 Å)"}, "shortest_distances_of_other_pairs_Å": {"Hg–Hg": 3.69}, "lowest_mixture_of_other_formulas": [{"formula": "Hg3S2Cl2", "space_group": "I2_13", "share_of_atoms": 0.7, "formation_energy_eV_per_atom": -0.562, "structure_is_from": "the Materials Project"}, {"formula": "HgI2", "space_group": "Cmc2_1", "share_of_atoms": 0.3, "formation_energy_eV_per_atom": -0.332, "structure_is_from": "the Materials Project"}], "energy_above_that_mixture_meV_per_atom": 64}, "structure": {"cell": {"a": 13.612, "b": 4.266, "c": 10.949, "beta": 110.37}, "sites": [["Hg", "4i", 0.0645, 0, 0.3526], ["Hg", "4i", 0.3494, 0, 0.1464], ["S", "4i", 0.4663, 0, 0.7757], ["I", "4i", 0.1755, 0, 0.6182], ["Cl", "4i", 0.1637, 0, 0.0596]], "relaxed_in": "r²SCAN+rVV10", "before_relaxation": {"source": "a calculated one from the Alexandria database", "space_group": "C2/m", "cell": {"a": 14.103, "b": 4.333, "c": 12.105, "beta": 113.11}, "sites": [["Hg", "4i", 0.0484, 0, 0.3644], ["Hg", "4i", 0.3493, 0, 0.1454], ["S", "4i", 0.4687, 0, 0.7567], ["I", "4i", 0.1702, 0, 0.6118], ["Cl", "4i", 0.1663, 0, 0.0544]]}}, "notes_on_the_results": {"notes": ["DFT reaches this structure both by itself and after a learned potential has taken the relaxation's first steps. No distortion of lower symmetry was looked for, except any that an order of spins or orbitals brings, so the crystal may be unstable against one.", "Through its 2 S and 2 I, Hg1 shares edges with 3 Hg, and corners with 4 Hg (Hg–S/I–Hg 117 to 129°). Through its 1 S, 2 I and 3 Cl, Hg2 shares edges with 6 Hg, and corners with 2 Hg (Hg–I–Hg 129°).", "The strongest bonds, judged by their lengths, form chains, and the shortest contact between those is Hg–Cl at 3.06 Å.", "The formation energy is relative to solid Hg, orthorhombic S₈, solid I₂ and Cl₂ molecules.", "No moments survive from a start with parallel spins.", "The band gap is indirect, from the zone-boundary point k = (1, 0, −0.5) to Γ. The least direct gap lies at Γ. Here k is in the reciprocal axes of the conventional cell."]}, "run_times": {"relaxation_and_ground_state": ["The learned potential PET-MAD, first guess at the structure, which DFT may not use (10 atoms): 13 s on 4 vCPUs (AMD EPYC).", "r²SCAN+rVV10 single point, 3 runs (10 atoms): from 12 s (25 k-points) to 26 s (36 k-points, spin-polarised) on 4 vCPUs (Intel Xeon), summing to 63 s.", "r²SCAN+rVV10 relaxation, 3 runs (10 atoms): from 11 s (25 k-points, 8 steps) to 15 s (144 k-points, 2 steps) on 16 vCPUs (Intel Xeon), summing to 41 s.", "r²SCAN+rVV10 relaxation (10 atoms, 25 k-points, 6 steps): 20 s on 4 vCPUs (Intel Xeon).", "r²SCAN+rVV10 single point with band energies (10 atoms, 36 k-points, bands at 87 k-points): 9 s on 16 vCPUs (Intel Xeon).", "r²SCAN+rVV10 single point with band energies (10 atoms, 36 k-points, bands at 21 k-points): 20 s on 4 vCPUs (Intel Xeon).", "r²SCAN+rVV10+SOC single point with band energies (10 atoms, 25 k-points, bands at 10 k-points): 12 s on 16 vCPUs (Intel Xeon).", "Together these used 24 vCPU-minutes."]}}